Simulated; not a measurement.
{"formula": "Ag2MgSnS4", "space_group": "P-42m", "property": "point defect", "of": {"defect": "Ag on Mg's site"}, "method": {"name": "HSE06 supercell at one k-point, with the atoms held where r²SCAN left them after a search in PBEsol, and corrected for its size", "program": "VASP 6.6.1, with our DFT code for the band gap and the permittivities, and pydefect 0.10.1 for the correction"}, "notes": ["Charges from +3 to −3 were calculated, in a supercell of 48 atoms whose images lie 10.0 Å apart. There, at one mean-value k-point, away from Γ, VASP relaxed 22 defect structures with PBEsol, and then, with r²SCAN, the best at each charge that the defect held. A relaxation stops, often at its first step in the second functional, once it is predicted to gain under 4 meV more in the first or 8 meV in the second, and that gain is counted. One that runs out of steps may have up to 50 meV left. The size correction (after Kumagai and Oba) uses a static permittivity of 8.3 to 8.6 by axis.", "Where Ag has a partly filled d or f shell, its levels are less sure, since its structures and spins come from semilocal functionals, and a hybrid too can misplace such a shell.", "Only the nearest neighbours are listed, so longer bonds may be left out.", "The remaining notes are on the crystal's structure and ground state.", "r²SCAN puts Cu's and Ag's filled d levels too high, so such a compound's gap is typically 0.6 to 1.1 eV too narrow, and can close."], "caution": "The crystal's structure or ground state is in some doubt; see the notes after the results.", "structure": {"cell": {"a": 5.65, "c": 5.98}, "sites": [["Ag", "2e", 0.5, 0, 0], ["Mg", "1b", 0.5, 0.5, 0.5], ["Sn", "1c", 0, 0, 0.5], ["S", "4n", 0.2471, 0.2471, 0.2653]], "relaxed_in": "r²SCAN", "starting_structure": "a calculated one, made by putting other elements into a structure from the Materials Project or the Crystallography Open Database and relaxing it with the learned potential PET-OMat"}, "values": {"host_band_gap_eV": 1.59, "stable_charges": [0, -1], "transition_levels": [{"charges": "0/-1", "above_valence_band_eV": 0.38, "below_conduction_band_eV": 1.22}]}, "ground_state": {"method": "r²SCAN", "program": "our DFT code", "energy_above_hull_meV_per_atom": 22, "magnetic_order": "none"}, "notes_on_the_results": {"notes": ["VASP then ran HSE06 on four of the defect's structures and on the perfect cell, with the atoms held. Those are the states that were stable in r²SCAN or might become so, with any other spin that lay lowest in PBEsol but that neither of the two could hold, and the hybrid hasn't tested any other charge. The valence-band top is the perfect cell's highest level, moved by r²SCAN's step from its k-point to the true top, and the gap of 1.6 eV is HSE06's by our DFT code. These values leave out spin–orbit coupling, which narrows the ground state's gap by 0.02 eV.", "As the Fermi level rises through the gap, the defect's charge goes from 0 to −1. (0/−1) lies 0.38 eV above the valence-band top and 1.22 eV below the conduction-band bottom. No positive state was found to be stable in the gap (though the crossing (+1/0) lies only 0.08 eV inside the valence band).", "Counting from the valence-band top, the study from r²SCAN's energies, in the same gap, has (0/−1) at 0.69 eV.", "At a charge of −1, it has 4 S at 2.54 Å, where Mg had 4 S at 2.46 Å. At a charge of 0, with one unpaired electron and 56% of the atoms' spin on one Ag and four S, it has 4 S at 2.47 to 2.55 Å, where Mg had 4 S at 2.46 Å.", "The remaining notes are on the crystal's structure and ground state.", "Another structure of this formula, one from Alexandria in space group I-4, lies 17 meV per atom below the crystal."], "on_the_method": {"known_error": "This sort of defect wasn't checked systematically, but donors' levels deeper than 0.1 eV were 0.3 eV from measured ones on average, and anion vacancies' 0.5 eV."}}, "run_times": {"this_property": ["Our DFT code, r²SCAN single point (8 atoms, 48 k-points): 9 s on 4 vCPUs (Intel Xeon).", "Our DFT code, HSE06 single point with band energies (8 atoms, 5×5×5 k-mesh, bands at 3 k-points): 49 s on 16 vCPUs (AMD EPYC).", "Our DFT code, r²SCAN single point with band energies (8 atoms, 5×5×5 k-mesh, bands at 4 k-points): 13 s on 4 vCPUs (Intel Xeon).", "Our DFT code, r²SCAN DFPT Γ-point phonons, permittivity and Born charges with their ground state (8 atoms, 128 k-points, further k-points of its own for the field's response): 35 s on 16 vCPUs (AMD EPYC).", "pydefect, finite-size charge corrections, 30 runs: 1 to 4 s each on 4 vCPUs, summing to 66 s.", "Its runs, timed or not, include those on the perfect crystal, and the semilocal search for the defect's structures."]}}